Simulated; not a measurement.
{"formula": "RhGa", "space_group": "Pm-3m", "property": "relaxed structure and ground state", "method": {"name": "PBEsol", "program": "VASP 6.6.1", "in_general": "The crystal is relaxed with density functional theory in VASP, a plane-wave PAW code, using PBEsol, a GGA functional, with spin. DFT starts from a learned potential's guess (PET-MAD or PET-OMat) where that lies near the starting structure, and from the starting structure too where the guess goes far. A few collinear magnetic orders are tried wherever a moment survives, and the relaxation keeps the starting symmetry unless such an order lowers it. All this is at 0 K, for perfectly ordered crystals, without zero-point energy, spin–orbit coupling, a Hubbard U or long-range dispersion forces. VASP gives the energies, forces and stresses, and our own optimiser moves the atoms and the cell, with the stress corrected for the finite cutoff."}, "values": {"volume_Å3_per_atom": 13.45, "density_g_per_cm3": 10.66, "formation_energy_eV_per_atom": -0.701, "band_gap_eV": 0.0, "magnetic_order": "none"}, "structure": {"cell": {"a": 2.996}, "sites": [["Rh", "1a", 0, 0, 0], ["Ga", "1b", 0.5, 0.5, 0.5]], "relaxed_in": "PBEsol", "starting_structure": "a measured one from the Crystallography Open Database", "before_relaxation": {"space_group": "Pm-3m", "cell": {"a": 3.003}, "sites": [["Rh", "1a", 0, 0, 0], ["Ga", "1b", 0.5, 0.5, 0.5]]}}, "measured": ["Measured at an unlisted temperature: a = 3.003 Å (Schulz et al., Journal of Phase Equilibria, 1991; COD 1540930). The relaxed volume is 0.7% smaller."], "notes_on_the_results": {"notes": ["Relaxed RhGa: space group Pm-3m, 2 atoms in the primitive cell, 13.45 Å³ per atom, 10.66 g/cm³", "Neighbours: Rh has 8 Ga at 2.59 Å and 6 Rh at 3.00 Å. Ga has 8 Rh at 2.59 Å and 6 Ga at 3.00 Å.", "Formation energy: −0.701 eV per atom, from fcc Rh (space group Fm-3m) and α-Ga (space group Cmce).", "Magnetism: no moments. No lower state came from starting with parallel spins.", "Band gap (PBEsol): none, so it is a metal. The density of states at the Fermi level, averaged over about 0.1 eV, is 0.33 per eV per atom."]}, "run_times": {"this_calculation": ["VASP, PBEsol single point, 3 runs (2 atoms, light settings): from 7 s (1,458 k-points) to 11 s (256 k-points, spin-polarised) on 16 vCPUs, summing to 27 s.", "The learned potential PET-OMat, finite-difference Hessian to precondition DFT's relaxation, 2 runs (2 atoms): 10 to 13 s each on 4 vCPUs (Intel Xeon).", "VASP, PBEsol relaxation, 2 runs (2 atoms, 3 steps): 24 s (13×13×13 k-mesh) and 29 s (4,000 k-points) on 16 vCPUs (AMD EPYC).", "VASP, PBEsol single point with band energies (2 atoms, 1,458 k-points, bands at 146 k-points): 14 s on 16 vCPUs (AMD EPYC).", "Together these used 27 vCPU-minutes."]}}